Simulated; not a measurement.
{"formula": "La2TiCuAs2O2", "space_group": "P-4m2", "property": "Bader charges", "method": {"name": "r²SCAN, with Bader's analysis of the density", "program": "our DFT code", "known_error": "In our tests on over 100 crystals, our DFT code's and VASP's mean charges of an element differed by 0.01 e in the median, and by about 0.3 e at most, in perchlorates, where our DFT code's match a calculation with all the electrons."}, "notes": ["A Bader charge is not an oxidation state: in a salt it's usually smaller, and in an alloy it also counts how the atoms share the space.", "Our own script averages the atoms' charges, and gives any maximum of the density on a bond between two like atoms of a non-metal or metalloid to those atoms.", "Electrons between the atoms, as in an electride, count as an atom's unless the density has a maximum there."], "caution": "The crystal's structure or ground state is in some doubt; see the notes after the results.", "structure": {"cell": {"a": 4.083, "c": 9.092}, "sites": [["La", "2g", 0, 0.5, 0.3664], ["Ti", "1a", 0, 0, 0], ["Cu", "1b", 0.5, 0.5, 0], ["As", "2g", 0, 0.5, 0.8398], ["O", "1c", 0.5, 0.5, 0.5], ["O", "1d", 0, 0, 0.5]], "relaxed_in": "r²SCAN", "starting_structure": "a calculated one from the Open Quantum Materials Database"}, "values": {"mean_charges_e": {"La": 2.01, "Ti": 1.39, "Cu": -0.03, "As": -1.34, "O": -1.35}, "mean_basin_volumes_Å3": {"La": 20.0, "Ti": 11.6, "Cu": 15.4, "As": 28.9, "O": 13.4}}, "ground_state": {"method": "r²SCAN", "program": "our DFT code", "energy_above_hull_meV_per_atom": 21, "magnetic_order": "antiferromagnetic"}, "notes_on_the_results": {"notes": ["The remaining notes are on the crystal's structure and ground state.", "DFT often gives a metal weak moments that the real one lacks, so this one's may not be real."]}, "run_times": {"this_property": ["Our DFT code, r²SCAN single point with Bader charges (16 atoms, 288 k-points, spin-polarised): 69 s on 16 vCPUs (AMD EPYC)."]}}